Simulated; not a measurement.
{"formula": "Th(SO4)(TeO3)", "space_group": "P2_1/c", "property": "effective masses", "method": {"name": "r²SCAN+rVV10 without spin–orbit coupling or phonons, as the bare bands' conductivity masses, averaged over each edge's carriers at 300 K", "program": "The DFT code and BoltzTraP2 26.3.1"}, "notes": ["The layers lie in the bc plane.", "A carrier's mass is the harmonic mean over directions.", "The distance to the next band is the least at one k-point, among the states within 0.1 eV of the edge.", "In reality an actinide's 5f bands are much changed by spin–orbit coupling and by correlation, which are left out, so the figures for any edge that is made of them are only a rough guide.", "Coordinates of k are in the reciprocal axes of the conventional cell.", "The remaining notes are on the crystal's structure and ground state.", "The gap in r²SCAN+rVV10 is typically 20 to 30% too narrow, by our tests."], "caution": "Some of these results are doubtful; see the notes after them.", "values": {"electron_mass_mₑ": 6.4, "electron_masses_by_direction_mₑ": {"at 9° from [10−1]": 4.5, "along b": 4.9, "at 8° from [101]": 23}, "electron_mass_within_layers_mₑ": 5.3, "electron_density_of_states_mass_mₑ": 9.2, "effective_density_of_conduction_states_at_300_K_per_cm3": 7e+20, "conduction_bottom_at": "near k = (0.2, 0, −0.34)", "distance_to_the_next_conduction_band_eV": 0.0, "hole_mass_mₑ": 8.2, "hole_masses_by_direction_mₑ": {"at 8° from a": 6.2, "along b": 8.5, "at 8° from the normal to the ab plane": 12}, "hole_mass_within_layers_mₑ": 9.7, "hole_density_of_states_mass_mₑ": 12, "effective_density_of_valence_states_at_300_K_per_cm3": 1.1e+21, "valence_top_at": "near k = (0.2, 0, −0.34)", "distance_to_the_next_valence_band_eV": 0.0}, "structure": {"cell": {"a": 7.453, "b": 13.799, "c": 5.649, "beta": 109.7}, "sites": [["Th", "4e", 0.0887, 0.1329, 0.4186], ["Te", "4e", 0.2424, 0.6266, 0.7728], ["S", "4e", 0.391, 0.1373, 0.1073], ["O", "4e", 0.0695, 0.7197, 0.8234], ["O", "4e", 0.0882, 0.585, 0.4598], ["O", "4e", 0.1386, 0.5412, 0.956], ["O", "4e", 0.2611, 0.218, 0.1331], ["O", "4e", 0.3217, 0.0977, 0.8508], ["O", "4e", 0.3705, 0.0646, 0.2922], ["O", "4e", 0.4144, 0.6728, 0.3246]], "relaxed_in": "r²SCAN+rVV10", "starting_structure": "a measured one from the Crystallography Open Database"}, "ground_state": {"method": "r²SCAN+rVV10", "program": "dft", "energy_above_hull_meV_per_atom": 0, "magnetic_order": "none"}, "notes_on_the_results": {"on_the_method": {"known_error": "We have no test on bands as narrow as its electrons' and holes', whose masses depend strongly on the functional, and whose real carriers often hop as small polarons."}}, "run_times": {"this_property": ["r²SCAN+rVV10 single point with band energies, 7 runs (40 atoms, 24 k-points): from 10 s (bands at 2 k-points) to 1.7 min (bands at 320 k-points) on 16 vCPUs (AMD EPYC), summing to 5.7 min.", "BoltzTraP2, band interpolation and Boltzmann transport (40 atoms, 14 bands, 509 irreducible k-points): 17 s on 4 vCPUs (AMD EPYC).", "Together these used 92 vCPU-minutes."]}}